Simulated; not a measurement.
{"formula": "Y2In5Ga", "space_group": "Pbam", "property": "electric field gradients and quadrupole couplings", "method": {"name": "r²SCAN", "program": "dft", "known_error": "In our tests on 74 crystals, 83 quadrupole couplings of various elements lay typically 10% from the measured ones, and within 25% four times in five, though small ones can be far off."}, "notes": ["The gradients are for atoms at rest. Vzz is the tensor's principal value of largest size. A coupling is the size of eQVzz/h, for the isotope's tabulated quadrupole moment Q (Stone, IAEA, INDC(NDS)-0833, 2021). A site's number counts its element's sites in the structure's order.", "Spin–orbit coupling is left out, which can move the gradients at and beside In. In our tests it moved some heavy elements' by next to nothing, and Bi's in Bi₂Se₃ by over half."], "caution": "Some of these results are doubtful; see the notes after them.", "values": {"sites": {"Y": {"Vzz_1e21_V_per_m2": 0.79, "asymmetry": 0.14}, "In1": {"Vzz_1e21_V_per_m2": 11.4, "asymmetry": 0.11, "isotope": "115In", "quadrupole_coupling_size_MHz": 213, "highest_NQR_line_MHz": 35.5}, "In2": {"Vzz_1e21_V_per_m2": 11.3, "asymmetry": 0.04, "isotope": "115In", "quadrupole_coupling_size_MHz": 211, "highest_NQR_line_MHz": 35.2}, "In3": {"Vzz_1e21_V_per_m2": 11.5, "asymmetry": 0.06, "isotope": "115In", "quadrupole_coupling_size_MHz": 215, "highest_NQR_line_MHz": 35.8}, "Ga": {"Vzz_1e21_V_per_m2": 8.24, "asymmetry": 0.07, "Vzz_axis": "at 90° to its shortest bond (to Y)", "isotope": "69Ga", "quadrupole_coupling_size_MHz": 34.1, "highest_NQR_line_MHz": 17.0}}}, "structure": {"cell": {"a": 6.485, "b": 12.973, "c": 4.517}, "sites": [["Y", "4g", 0.234, 0.38, 0], ["In", "2b", 0, 0, 0.5], ["In", "4g", 0.2405, 0.1258, 0], ["In", "4h", 0.0135, 0.7478, 0.5], ["Ga", "2d", 0, 0.5, 0.5]], "relaxed_in": "r²SCAN", "starting_structure": "a calculated one from the Alexandria database"}, "ground_state": {"method": "r²SCAN", "program": "dft", "energy_above_hull_meV_per_atom": 25, "magnetic_order": "none"}, "notes_on_the_results": {"notes": ["Among the atoms of Ga, Vzz lies along 2 different directions.", "By Löwdin's projections, Ga's p orbital along the axis of Vzz holds 0.54 electrons, and the two across it 0.75 each on average. These counts move charge from anions to cations, so they compare only between sites with like neighbours, and to about 0.03 electron. In our tests such counts followed large changes of a gradient, but not always those of about 10%.", "At Y, In1, In2 and In3, a coarser mesh of k-points may change the gradient by up to a quarter, or by 0.04 × 10²¹ V/m² where it is small."]}, "run_times": {"this_property": ["r²SCAN single point with electric field gradients, 2 runs (16 atoms): 13 s (240 k-points) and 22 s (512 k-points) on 16 vCPUs (AMD EPYC).", "r²SCAN single point (16 atoms, 240 k-points): 20 s on 16 vCPUs (AMD EPYC).", "Together these used 15 vCPU-minutes."]}}